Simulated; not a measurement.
{"formula": "KSr(BH4)3", "space_group": "Pna2_1", "property": "elastic stiffness", "method": {"name": "r²SCAN, from the stresses under strains of about 1% with the atoms relaxed, at 0 K", "program": "dft", "known_error": "In our tests of r²SCAN on semiconductors and insulators without moments, the bulk modulus was typically 6% from the measured one (167 crystals), and the shear modulus 4%, mostly too high (57)."}, "notes": ["The constants are the independent ones, in Voigt's notation, with x along a and y in the plane of a and b.", "The first three moduli are a polycrystal's, as Hill's means of Reuss's and Voigt's bounds, and they give the sound speeds and the Debye temperature. The hydrostatic bulk modulus is a single crystal's, in the limit of zero pressure. The minimum conductivity is Cahill's estimate of what vibrations alone would carry in the same solid fully disordered, at high temperature, and isn't the crystal's.", "An elastically stable crystal can still have unstable vibrations.", "The remaining notes are on the crystal's structure and ground state.", "The gap in r²SCAN is typically 20 to 30% too narrow, by our tests."], "caution": "The crystal's structure or ground state is in some doubt; see the notes after the results.", "values": {"bulk_modulus_GPa": 14.4, "shear_modulus_GPa": 8.0, "young_modulus_GPa": 20.3, "poisson_ratio": 0.26, "elastically_stable": true, "elastic_constants_GPa": {"C11": 27.5, "C12": 6.9, "C13": 9.3, "C22": 22.3, "C23": 9.9, "C33": 29.0, "C44": 6.8, "C55": 10.1, "C66": 6.4}, "density_g_per_cm3": 1.54, "hydrostatic_bulk_modulus_GPa": 14.3, "bulk_modulus_bounds_GPa": [14.3, 14.6], "shear_modulus_bounds_GPa": [7.9, 8.2], "universal_anisotropy_index": 0.2, "bulk_over_shear_modulus": 1.79, "young_moduli_along_x_y_z_GPa": [23.8, 18.4, 23.1], "linear_compressibilities_along_x_y_z_per_TPa": [23.1, 30.3, 16.7], "longitudinal_sound_speed_km_per_s": 4.03, "transverse_sound_speed_km_per_s": 2.28, "mean_sound_speed_km_per_s": 2.54, "debye_temperature_K": 341, "minimum_lattice_thermal_conductivity_W_per_m_K": 0.98}, "structure": {"cell": {"a": 8.133, "b": 8.059, "c": 11.247}, "sites": [["K", "4a", 0.025, 0.0084, -0.0176], ["Sr", "4a", 0.0312, 0.4959, 0.2523], ["B", "4a", 0.0594, 0.3961, 0.5138], ["B", "4a", 0.1522, 0.8282, 0.7066], ["B", "4a", 0.2536, 0.7823, 0.3169], ["H", "4a", 0.0004, 0.7059, 0.0811], ["H", "4a", 0.0509, 0.5163, -0.0248], ["H", "4a", 0.0111, 0.8015, 0.6759], ["H", "4a", 0.2077, 0.7433, 0.2178], ["H", "4a", 0.1811, 0.7066, 0.395], ["H", "4a", 0.1525, 0.9516, 0.7691], ["H", "4a", 0.1329, 0.3231, 0.435], ["H", "4a", 0.1565, 0.483, 0.5687], ["H", "4a", 0.1005, 0.2495, 0.8249], ["H", "4a", 0.2312, 0.9313, 0.3293], ["H", "4a", 0.2627, 0.3525, 0.1186], ["H", "4a", 0.2904, 0.2116, 0.262]], "relaxed_in": "r²SCAN", "starting_structure": "a calculated one from the Materials Project"}, "ground_state": {"method": "r²SCAN", "program": "dft", "energy_above_hull_meV_per_atom": 0, "magnetic_order": "none"}, "notes_on_the_results": {"notes": ["The remaining notes are on the crystal's structure and ground state.", "The crystal's relaxation moved far from the starting structure."]}, "run_times": {"this_property": ["r²SCAN relaxation in a fixed cell for the elastic constants, 7 runs (68 atoms, 36 k-points): from 20 s (1 step) to 83 s (6 steps) on 16 vCPUs (AMD EPYC), summing to 6.7 min."]}}